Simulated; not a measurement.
{"formula": "MgZn2Te3", "space_group": "Cc", "property": "point defect", "of": {"defect": "Mg vacancy"}, "method": {"name": "HSE06 supercell at one k-point, with the atoms held where r²SCAN+rVV10 left them after a search in PBEsol, and corrected for its size", "program": "VASP 6.6.1, with our DFT code for the band gap and the permittivities, and pydefect 0.10.1 for the correction", "known_error": "This sort of defect wasn't checked systematically, but donors' levels deeper than 0.1 eV were 0.3 eV from measured ones on average, and anion vacancies' 0.5 eV; it binds localised holes less deeply than our study in r²SCAN, by up to 2 eV in the widest gaps."}, "notes": ["Charges from +4 to −2 were calculated, in a supercell of 48 atoms whose images lie 11.6 Å apart. There, at one mean-value k-point, away from Γ, VASP relaxed 38 defect structures with PBEsol, and then, with r²SCAN+rVV10, the best at each charge that the defect held. A relaxation stops, often at its first step in the second functional, once it is predicted to gain under 4 meV more in the first or 8 meV in the second, and that gain is counted. One that runs out of steps may have up to 50 meV left. The size correction (after Kumagai and Oba) uses a static permittivity of 9.2 to 9.3 by axis.", "At a charge of 0 or above, the vacancy's holes can bond the anions around it in many ways. So further starting structures brought those anions together, or moved one towards the empty site. The most promising new structures, if any, were also relaxed in r²SCAN+rVV10, and count where it finds them clearly lower. A still lower one isn't ruled out.", "The remaining notes are on the crystal's structure and ground state.", "The gap in r²SCAN+rVV10 is typically 20 to 30% too narrow, by our tests.", "With spin–orbit coupling a gap in r²SCAN+rVV10 is usually too narrow, so it needn't be nearer the real one than the gap without."], "caution": "Some of these results are doubtful; see the notes after them.", "values": {"host_band_gap_eV": 2.59, "stable_charges": null, "transition_levels": [{"charges": "+2/-1", "above_valence_band_eV": null, "below_conduction_band_eV": null}, {"charges": "-1/-2", "above_valence_band_eV": 0.78, "below_conduction_band_eV": 1.81}]}, "structure": {"cell": {"a": 7.594, "b": 13.187, "c": 7.57, "beta": 109.24}, "sites": [["Mg", "4a", 0, 0.0854, 0], ["Zn", "4a", 0.0005, 0.2537, 0.4993], ["Zn", "4a", 0.0011, 0.417, -0.0005], ["Te", "4a", 0.3681, 0.4094, 0.1139], ["Te", "4a", 0.3702, 0.2424, 0.6284], ["Te", "4a", 0.3875, 0.082, 0.1295]], "relaxed_in": "r²SCAN+rVV10", "starting_structure": "a calculated one from the Alexandria database"}, "ground_state": {"method": "r²SCAN+rVV10", "program": "our DFT code", "energy_above_hull_meV_per_atom": 15, "magnetic_order": "none"}, "notes_on_the_results": {"notes": ["VASP then ran HSE06 on three of the defect's structures and on the perfect cell, with the atoms held. Those are the states that were stable in r²SCAN or might become so. The valence-band top is the perfect cell's highest level, moved by r²SCAN's step from its k-point to the true top, and the gap of 2.6 eV is HSE06's by our DFT code. These values leave out spin–orbit coupling, which narrows the ground state's gap by 0.25 eV.", "A hybrid can put a charge's structures and spins in another order than r²SCAN+rVV10 does, and tends to favour bonds between anions. So any other one that r²SCAN+rVV10 had relaxed was to be repeated too, if by r²SCAN+rVV10's differences of energy it would come within 0.2 eV of being stable in HSE06, within 0.5 eV at a charge that HSE06 hadn't yet run, or within 0.8 eV where it has more such bonds than r²SCAN+rVV10's choice. That added four runs, at a charge of +2 and +1. By those, the charge of +2 comes out stable too. Five further states at a charge of +4, +3 and 0 were left out, since r²SCAN+rVV10 holds their carriers only loosely. One of them is probably stable all the same.", "As the Fermi level rises through the gap, the defect's charge seems to go from +2 to −1, then −2. (+2/−1) isn't settled: at a charge of 0, a further hole may well be held like the one before it, but this method can't show by how much. The charge of +2 may not be stable at all, since the state at a charge of 0 may lie lower. (−1/−2) lies 0.78 eV above the valence-band top and 1.81 eV below the conduction-band bottom.", "Counting from the valence-band top, the study from r²SCAN+rVV10's energies, in the same gap, has (0/−1) not settled; (−1/−2) at 1.01 eV. That study's energy at a charge of −1 isn't plain r²SCAN's, whose self-interaction tends to spread a carrier. The trapped hole's energy is taken from its orbital, as calculated in the same structure without that carrier.", "At a charge of −2, its 4 nearest Te (at first 2.77 Å away) move about 0.25 Å inwards. At a charge of −1, with one unpaired electron and 31% of the atoms' spin on one Te, its 4 nearest Te (at first 2.77 Å away) move about 0.25 Å inwards. At a charge of +2, one Te atom nearby moves 3.4 Å, into the empty site, and then has 3 Te at 2.95 Å.", "At a charge of −1 a carrier has a wide orbital, which in so small a cell gains up to 0.09 eV too much by exchange with itself, so it may be bound that much less. With self-interaction taken out, the study in r²SCAN traps a hole 1.01 eV from the valence-band top, at a charge of −1. Methods can differ by half an eV or more on such a carrier, even on one structure.", "These further numbers aren't settled. Another state at a charge of +2 isn't counted, since a carrier is held only weakly or loosely, and a distortion that wasn't calculated might trap it. If it is counted, then by HSE06's own states, at +2, −1 and −2, (+2/−1) lies 0.33 eV above the valence-band top, and the uncounted state at a charge of +2 misses being stable by 0.65 eV. The energy of so spread a hole depends on the cell. At its one k-point, the perfect crystal's highest filled level lies 0.08 eV below the valence-band top, and the hole gains up to 0.09 eV by exchange with itself.", "At a charge of +2 it has in effect become Te on Mg's site beside a vacancy of Te. No barrier to that change was calculated, so a plain vacancy may persist, with other levels. Only the nearest neighbours are listed, so longer bonds may be left out.", "HSE06 often makes so wide a gap too narrow, by a few tenths of an eV or, in the widest, by over 2 eV, so levels may lie further from one edge or both than is given, and one just inside the true gap may be missed."]}, "run_times": {"this_property": ["Our DFT code, r²SCAN single point, 2 runs (12 atoms): 14 s (3×3×3 k-mesh) and 23 s (5×5×5 k-mesh) on 4 vCPUs.", "Our DFT code, r²SCAN single point with band energies, 3 runs (12 atoms): from 13 s (3×3×3 k-mesh, bands at 5 k-points) to 76 s (4×4×4 k-mesh, bands at 4 k-points) on 4 vCPUs, summing to 1.9 min.", "Our DFT code, HSE06 single point with band energies (12 atoms, 3×3×3 k-mesh, bands at 3 k-points): 2.2 min on 16 vCPUs (AMD EPYC).", "Our DFT code, r²SCAN DFPT Γ-point phonons, permittivity and Born charges with their ground state (12 atoms, 36 k-points, 6×6×6 k-mesh for the density and further k-points of its own for the field's response): 9 s on one H100 GPU.", "pydefect, finite-size charge corrections, 43 runs: 2 to 4 s each on 4 vCPUs, summing to 97 s.", "Its runs, timed or not, include those on the perfect crystal, and the semilocal search for the defect's structures."]}}